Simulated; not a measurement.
{"formula": "Cs2NbBr4F2", "space_group": "C2/m", "property": "refractive index and optical absorption", "method": {"name": "r²SCAN+rVV10 by independent particles, moved to HSE06's gap, without excitons, local fields, phonons or spin–orbit coupling", "program": "dft", "known_error": "We have no test on magnets, and in our tests on 54 other crystals with direct gaps over 1.2 eV, it missed the refractive index measured below the gap by 3% on average."}, "notes": ["In a magnet one shift for all transitions is crude, and those within an ion's own shell, which colour many such crystals, are missing.", "The onsets share the error of HSE06's gap. In our one test on a magnet of a 4d or 5d metal HSE06's gap was about 2 eV wider than the measured one, and in 44 magnetic insulators of 3d metals it missed by 0.7 eV on average.", "The remaining notes are on the crystal's structure and ground state.", "Without a U, the gap in r²SCAN+rVV10 of a compound with moments on an open d shell can be several times too narrow.", "r²SCAN+rVV10 can choose the wrong magnetic order, or give one to a crystal that really has none."], "caution": "Some of these results are doubtful; see the notes after them.", "values": {"refractive_index_at_long_wavelengths": 1.75, "electronic_permittivity": 3.08, "refractive_index_at_589_nm": 1.79, "refractive_index_at_589_nm_by_polarisation": {"at 10° from a": 1.7, "along b": 1.84, "nearly perpendicular to the ab plane": 1.84}, "birefringence_at_long_wavelengths": 0.12, "birefringence_at_589_nm": 0.145, "abbe_number": null, "onset_of_direct_absorption_at_1_per_μm_eV": 3.08, "onset_above_band_gap_eV": 0.5, "onset_of_direct_absorption_at_10_per_μm_eV": 3.15, "direct_absorption_at_589_nm_per_μm": 0, "efficiency_of_an_ideal_solar_cell_0.5_μm_thick_by_direct_absorption_percent": 1.4}, "structure": {"cell": {"a": 9.865, "b": 10.727, "c": 7.298, "beta": 132.2}, "sites": [["Cs", "4g", 0, 0.2109, 0], ["Nb", "2c", 0, 0, 0.5], ["Br", "4h", 0, 0.2444, 0.5], ["Br", "4i", 0.288, 0, 0.9741], ["F", "4i", 0.1468, 0, 0.4169]], "relaxed_in": "r²SCAN+rVV10", "starting_structure": "a calculated one, made by putting other elements into a structure from the Materials Project or the Crystallography Open Database and relaxing it with the learned potential PET-OMat"}, "ground_state": {"method": "r²SCAN+rVV10", "program": "dft", "energy_above_hull_meV_per_atom": 3, "magnetic_order": "antiferromagnetic"}, "notes_on_the_results": {"notes": ["Every transition is moved up by 1.22 eV, which makes the least direct gap 2.58 eV, as in HSE06. That is also its band gap.", "The transition across r²SCAN+rVV10's least direct gap is forbidden or nearly so: its Kane energy 2|p|²/m is under 0.01 eV. The first transition at that point whose mean Kane energy is 1 eV or more lies 2.71 eV higher.", "Direct absorption that is under 1 per μm, but can still matter in a thick piece, begins at the least direct gap of 2.58 eV.", "Some polarisation reaches 1 per μm at 3.06 eV, but from 3.23 to 4.53 eV none does, and only at 5.00 eV do they all. The first polarisation lies along b and the last at 7° from a, 90° apart. In between, the strongest absorption falls back to 0.00 per μm, at 3.36 eV.", "Up to 10 eV, the mean ε₂, smoothed by 0.1 eV, has 6 peaks, of which the lowest in energy and the most prominent are 0.36 at 3.2 eV, 2.3 at 5.2 eV, 2.5 at 7.3 eV and 3.8 at 8.7 eV.", "The mean index rises by 0.0349 from 656 to 486 nm, for an Abbe number of 22.8, which doesn't count, since the crystal absorbs at or near those wavelengths.", "Sunlight (AM1.5G) offers 5.3 mA/cm² above the band gap of 2.58 eV, of which a film 500 nm thick on a mirror, with no reflection at its front, absorbs 0.7. With only the radiative loss of a perfect absorber with that gap, a film's efficiency would be 1.4%.", "A weaker band lies below the main absorption, and the onset at 1 per μm may be either's."]}, "run_times": {"this_property": ["HSE06 single point with band energies (18 atoms, 16 k-points, bands at 3 k-points, spin-polarised): 35 s on 16 vCPUs (AMD EPYC).", "r²SCAN+rVV10 single point with independent-particle optics (18 atoms, 64 k-points, 182 bands, k·p interpolation between the k-points, spin-polarised): 1.7 min on 16 vCPUs (Intel Xeon).", "r²SCAN+rVV10 single point with independent-particle optics (18 atoms, 64 k-points, 1 k-point for the optics, 40 empty bands, spin-polarised): 34 s on 16 vCPUs (Intel Xeon).", "Together these used 45 vCPU-minutes."]}}